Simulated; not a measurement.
{"formula": "KSrNb2O6F", "space_group": "Immm", "property": "phonon spectrum", "method": {"name": "harmonic phonons by finite displacements in r²SCAN", "program": "The DFT code for the forces and phonopy 4.13 for the interpolation, with our own scripts for the force constants and sums", "known_error": "In our tests of r²SCAN on insulators without moments, the highest optical frequency at Γ, without any longitudinal shift, was typically 1.3% from the measured one (91 crystals) and the entropy at 298 K 1.2% (62), with nine in ten within about 6 and 4%, but one soft polar mode was 30% too low."}, "notes": ["The force constants are from frozen waves at 5 distinct wavevectors, on a superlattice that is at least 7 Å across.", "The LO–TO splitting is from Born charges and ε∞ found by perturbation theory with r²SCAN.", "The sums over the modes are given whether or not the crystal survives to each temperature, and leave out anharmonicity and thermal expansion.", "An instability between the calculated wavevectors could be missed, as could a weak one to a uniform strain.", "The Debye temperature is that of a Debye spectrum with the same mean frequency, and can lie far from the usual one, which rests on the sound waves.", "The dispersion's lines are in the reciprocal axes of the conventional cell, and run from Γ up to the wave that doubles the primitive cell. A point with * is interpolated, which is least sure for the lowest branches, and can make a real mode imaginary. At ζ = 0 the longitudinal modes have their shift for that direction. On a superlattice under 10 Å across, a low mode with * can be off by half or more, as one was in our test of HfVGe. Here the interpolation may well make the lowest modes too soft.", "Wavevectors q are in the reciprocal axes of the conventional cell.", "The remaining notes are on the crystal's structure and ground state.", "The gap in r²SCAN is typically 20 to 30% too narrow, by our tests."], "caution": "Some of these results are doubtful; see the notes after them.", "structure": {"cell": {"a": 3.861, "b": 7.682, "c": 22.413}, "sites": [["K", "4i", 0, 0, 0.2351], ["Sr", "2a", 0, 0, 0], ["Sr", "2d", 0.5, 0, 0.5], ["Nb", "8l", 0, 0.2529, 0.3929], ["O", "4i", 0, 0, 0.4091], ["O", "4j", 0.5, 0, 0.0794], ["O", "8l", 0, 0.248, 0.0847], ["O", "8l", 0, 0.2743, 0.3146], ["F", "4h", 0, 0.2321, 0.5]], "relaxed_in": "r²SCAN", "starting_structure": "a measured one from the Crystallography Open Database"}, "values": {"has_imaginary_modes": false, "highest_frequency_cm-1": 949, "optical_frequencies_at_gamma_cm-1": [73, 73, 86, 87, 89, 91, 98, 105, 105, 105, 113, 121, 123, 125, 125, 130, 132, 148, 169, 178, 178, 181, 190, 193, 206, 229, 235, 237, 239, 240, 244, 247, 248, 250, 256, 270, 280, 284, 300, 311, 340, 342, 347, 372, 376, 381, 392, 428, 452, 457, 488, 527, 534, 564, 568, 569, 574, 761, 780, 882, 895, 896, 948], "frequencies_at_zone_boundary_cm-1": {"q = (0, 0, 1)": [20, 32, 46, 65, 68, 83, 93, 93, 94, 100, 103, 105, 105, 109, 109, 116, 125, 125, 128, 149, 165, 170, 178, 180, 186, 189, 192, 206, 235, 237, 238, 240, 242, 243, 244, 250, 253, 253, 270, 279, 286, 297, 313, 342, 345, 347, 381, 383, 392, 394, 426, 458, 484, 488, 527, 534, 564, 568, 569, 574, 761, 782, 885, 904, 948, 949], "q = (0, 1/2, 1/2)": [58, 66, 66, 68, 72, 83, 84, 92, 96, 97, 107, 112, 114, 115, 120, 122, 122, 133, 143, 151, 163, 170, 172, 177, 208, 221, 224, 227, 238, 238, 244, 244, 247, 258, 259, 264, 266, 268, 276, 290, 296, 299, 302, 325, 328, 343, 380, 387, 395, 400, 415, 420, 447, 481, 546, 551, 551, 556, 711, 721, 783, 796, 893, 899, 919, 924], "q = (1/2, 0, 1/2)": [60, 68, 72, 81, 86, 95, 98, 100, 104, 111, 112, 117, 120, 122, 123, 125, 135, 140, 141, 142, 152, 164, 168, 177, 191, 205, 221, 229, 230, 231, 248, 249, 274, 286, 293, 315, 336, 340, 343, 344, 344, 346, 351, 375, 375, 377, 378, 403, 403, 418, 418, 458, 460, 480, 496, 498, 540, 545, 763, 764, 806, 806, 889, 898, 902, 908], "q = (1/2, 1/2, 0)": [77, 78, 91, 92, 96, 100, 102, 114, 116, 120, 125, 127, 130, 131, 137, 138, 148, 156, 161, 176, 177, 179, 181, 184, 187, 188, 202, 209, 226, 226, 234, 239, 266, 294, 300, 302, 303, 305, 338, 342, 351, 353, 354, 366, 372, 375, 387, 395, 397, 398, 429, 448, 455, 477, 513, 517, 532, 536, 788, 788, 800, 800, 893, 898, 902, 906]}, "dispersion_cm-1": {"(ζ, 0, 0)": {"ζ = 0": [0, 0, 0, 73, 73, 86, 89, 89, 91, 98, 105, 105, 106, 113, 121, 123, 125, 126, 130, 132, 148, 169, 178, 181, 190, 193, 206, 227, 229, 235, 237, 240, 244, 246, 247, 251, 256, 270, 280, 284, 300, 311, 336, 340, 347, 372, 376, 381, 392, 397, 428, 452, 457, 488, 527, 534, 564, 569, 574, 761, 780, 792, 882, 895, 896, 948], "ζ = 1/2*": [59, 65, 71, 87, 92, 92, 93, 98, 102, 111, 115, 117, 118, 122, 123, 125, 137, 139, 140, 144, 152, 163, 170, 178, 190, 204, 221, 227, 231, 231, 249, 249, 274, 286, 293, 315, 336, 340, 342, 344, 346, 346, 350, 375, 375, 377, 378, 403, 403, 418, 418, 458, 460, 480, 496, 498, 540, 545, 763, 765, 806, 806, 889, 898, 902, 908], "ζ = 1": [20, 32, 46, 65, 68, 83, 93, 93, 94, 100, 103, 105, 105, 109, 109, 116, 125, 125, 128, 149, 165, 170, 178, 180, 186, 189, 192, 206, 235, 237, 238, 240, 242, 243, 244, 250, 253, 253, 270, 279, 286, 297, 313, 342, 345, 347, 381, 383, 392, 394, 426, 458, 484, 488, 527, 534, 564, 568, 569, 574, 761, 782, 885, 904, 948, 949]}, "(0, ζ, 0)": {"ζ = 0": [0, 0, 0, 73, 73, 86, 87, 89, 91, 99, 105, 105, 105, 114, 121, 123, 125, 125, 130, 132, 148, 169, 178, 179, 181, 193, 206, 229, 235, 237, 238, 239, 242, 244, 247, 248, 251, 270, 280, 284, 300, 311, 340, 342, 347, 372, 376, 379, 392, 397, 428, 452, 457, 488, 527, 534, 564, 568, 569, 746, 780, 817, 882, 895, 896, 948], "ζ = 1/2*": [58, 65, 67, 71, 71, 82, 84, 92, 96, 97, 107, 111, 114, 115, 120, 121, 127, 131, 142, 151, 163, 170, 171, 177, 208, 221, 224, 227, 238, 238, 244, 245, 247, 259, 259, 262, 267, 270, 275, 290, 296, 299, 302, 325, 328, 343, 379, 390, 393, 401, 415, 420, 447, 481, 546, 551, 551, 556, 711, 721, 776, 804, 884, 911, 912, 925], "ζ = 1": [20, 32, 46, 65, 68, 83, 93, 93, 94, 100, 103, 105, 105, 109, 109, 116, 125, 125, 128, 149, 165, 170, 178, 180, 186, 189, 192, 206, 235, 237, 238, 240, 242, 243, 244, 250, 253, 253, 270, 279, 286, 297, 313, 342, 345, 347, 381, 383, 392, 394, 426, 458, 484, 488, 527, 534, 564, 568, 569, 574, 761, 782, 885, 904, 948, 949]}, "(0, 0, ζ)": {"ζ = 0": [0, 0, 0, 73, 73, 86, 87, 89, 91, 98, 105, 105, 105, 113, 123, 125, 125, 130, 132, 148, 150, 170, 178, 178, 190, 193, 194, 206, 229, 235, 237, 239, 240, 244, 247, 248, 251, 256, 270, 280, 284, 300, 311, 342, 347, 352, 376, 381, 392, 394, 428, 457, 484, 488, 527, 534, 564, 568, 569, 574, 761, 780, 895, 896, 948, 948], "ζ = 1/2*": [13, 21, 30, 69, 77, 81, 84, 90, 93, 104, 105, 105, 105, 113, 113, 123, 125, 125, 129, 149, 161, 168, 178, 179, 190, 190, 193, 206, 234, 235, 237, 240, 240, 244, 245, 250, 251, 255, 270, 280, 285, 299, 312, 342, 347, 348, 380, 381, 392, 394, 427, 458, 484, 488, 527, 534, 564, 568, 569, 574, 761, 781, 888, 902, 948, 949], "ζ = 1": [20, 32, 46, 65, 68, 83, 93, 93, 94, 100, 103, 105, 105, 109, 109, 116, 125, 125, 128, 149, 165, 170, 178, 180, 186, 189, 192, 206, 235, 237, 238, 240, 242, 243, 244, 250, 253, 253, 270, 279, 286, 297, 313, 342, 345, 347, 381, 383, 392, 394, 426, 458, 484, 488, 527, 534, 564, 568, 569, 574, 761, 782, 885, 904, 948, 949]}}, "density_of_states": {"bin_width_cm-1": 50, "percent_of_modes": [1, 10, 17, 10, 10, 9, 9, 7, 5, 3, 4, 2, 0, 0, 1, 3, 1, 3, 4]}, "mean_frequency_cm-1": 321, "mean_frequency_by_element_cm-1": {"K": 115, "Sr": 129, "Nb": 265, "O": 416, "F": 264}, "debye_temperature_of_the_mean_frequency_K": 616, "widest_gap_cm-1": 65, "branch_groups": [{"branches": 54, "range_cm-1": [0, 489], "kinetic_energy_percent": {"O": 46, "Nb": 21, "K": 11, "Sr": 11, "F": 11}}, {"branches": 8, "range_cm-1": [496, 817], "kinetic_energy_percent": {"O": 93}}, {"branches": 4, "range_cm-1": [882, 949], "kinetic_energy_percent": {"O": 90}}], "zero_point_energy_meV_per_atom": 59.7, "vibrational_free_energy_meV_per_atom": {"50 K": 59, "100 K": 57, "200 K": 45, "298 K": 25, "600 K": -74, "1000 K": -261}, "vibrational_entropy_J_per_K_mol_atoms": {"50 K": 1.9, "100 K": 6.6, "200 K": 16.0, "298 K": 23.3, "600 K": 38.6, "1000 K": 50.8}, "isochoric_heat_capacity_J_per_K_mol_atoms": {"50 K": 4.1, "100 K": 10.0, "200 K": 16.8, "298 K": 19.9, "600 K": 23.3, "1000 K": 24.3}, "isochoric_specific_heat_at_298_K_J_per_g_K": 0.513, "mean_on_site_force_constant_N_per_m": {"K": 34, "Sr": 102, "Nb": 586, "O": 219, "F": 89}, "rms_displacement_along_one_axis_at_298_K_Å": null, "rms_displacement_along_one_axis_at_0_K_Å": null, "rms_displacement_by_axis_at_298_K_Å": null}, "ground_state": {"method": "r²SCAN", "program": "dft", "energy_above_hull_meV_per_atom": 1, "magnetic_order": "none"}, "notes_on_the_results": {"notes": ["No mode is imaginary at the wavevectors that were calculated. Between them the interpolation dips to 50i cm⁻¹ in a few modes, which is probably its own error. Calculated directly at q = (1/6, 0, 1/6), where it gave 47i, the lowest mode is 41 cm⁻¹.", "The optical frequencies at Γ are without the shift of the longitudinal modes, which takes none above the highest.", "The zone's boundary is listed only where a wave doubles the cell. The softest mode there has 45% of its kinetic energy on Nb, 23% on Sr and 22% on O, and moves the atoms mostly along a.", "The displacements are unsettled and may be far off, and the sums at 50 to 200 K are less sure than the rest, since they rest on the longest waves, which the interpolation makes too soft."]}, "run_times": {"this_property": ["r²SCAN single point (22 atoms, 120 k-points): 31 s on 4 vCPUs (AMD EPYC).", "r²SCAN single point, 116 runs: from 15 s (22 atoms, 120 k-points) to 2.3 min (132 atoms, 15 k-points) on 16 vCPUs, summing to 1.7 h.", "r²SCAN DFPT permittivity and Born charges with their ground state (22 atoms, 36 k-points, further k-points of its own for the field's response): 22 s on 16 vCPUs (AMD EPYC).", "phonopy, phonon spectrum and thermal properties from given force constants (22 atoms): 9 s on 4 vCPUs (AMD EPYC).", "phonopy, phonon density of states from given force constants (22 atoms): 6 s on 4 vCPUs (AMD EPYC).", "phonopy, phonon dispersion from given force constants (22 atoms): 2 s on 4 vCPUs (AMD EPYC).", "Together these used 27 vCPU-hours."]}}